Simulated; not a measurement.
{"formula": "CaIrF6", "space_group": "C2/m", "property": "altermagnetism and spin splitting", "method": {"name": "r²SCAN", "program": "dft", "known_error": "Its classing of a given order agreed with a second analysis for all 137 antiferromagnets in our tests, so it is as sure as the calculated order and structure."}, "notes": ["These values belong to the calculated collinear order, which may well not be the real one, and another order would have others.", "The values leave out spin–orbit coupling.", "The remaining notes are on the crystal's structure and ground state.", "The magnetic orders were compared without spin–orbit coupling, which is strong on Ir, and can change which is lowest.", "r²SCAN can choose the wrong magnetic order, or give one to a crystal that really has none."], "caution": "The crystal's structure or ground state is in some doubt; see the notes after the results.", "values": {"is_altermagnet": false, "largest_spin_moment_within_a_sphere_μB": 0.51}, "structure": {"cell": {"a": 9.845, "b": 5.891, "c": 5.648, "beta": 125.88}, "sites": [["Ca", "2a", 0, 0, 0], ["Ir", "2d", 0, 0.5, 0.5], ["F", "4i", 0.2676, 0, 0.384], ["F", "8j", 0.0586, 0.2692, 0.7855]], "relaxed_in": "r²SCAN", "starting_structure": "a calculated one from the Alexandria database"}, "ground_state": {"method": "r²SCAN", "program": "dft", "energy_above_hull_meV_per_atom": 6, "magnetic_order": "antiferromagnetic"}, "notes_on_the_results": {"notes": ["In the calculated order, spins are opposed in all of the Ir–Ir pairs at 5.65 Å and in half at 5.68 Å. The real crystal's pattern can be another.", "It isn't an altermagnet, since a translation takes one spin's atoms to the other's, which makes the two spins' bands the same at every k-point. None of the orders that were searched is one.", "The remaining notes are on the crystal's structure and ground state.", "The crystal's relaxation moved far from the starting structure.", "The crystal lies 6 meV per atom above another structure of this formula, one built by analogy with a form of CaRhF₆, in space group R-3.", "Without a U, the gap in r²SCAN of a compound with moments on an open d shell can be several times too narrow."]}}